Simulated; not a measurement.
{"formula": "PuScSn6", "space_group": "P4/mmm", "property": "Mössbauer parameters", "of": {"nucleus": "119Sn"}, "method": {"name": "r²SCAN", "program": "dft", "known_error": "In our tests its isomer shifts missed 27 measured ones by 0.12 mm/s on average, and its splittings were typically a quarter off, and too large for tin(II)."}, "notes": ["The parameters are for atoms at rest. The splitting has the sign of eQVzz, for the excited nucleus's tabulated quadrupole moment Q of −132 mb (Stone, IAEA, INDC(NDS)-0833, 2021). A site's number counts its element's sites in the structure's order.", "The hyperfine field rests on the calculated magnetic order, leaves out its orbital and dipolar parts, and isn't given as a value. At Sb in Pd₂MnSb it was 15% too large (Phys. Rev. C 13, OSTI 7362589).", "The isomer shift is against CaSnO₃ or SnO₂, from the density at the nucleus by a straight line that is fitted to measured shifts. How well it ranks similar crystals hasn't been tested.", "Spin–orbit coupling is left out, which can move the gradients at and beside Pu and Sn. In our tests it moved some heavy elements' by next to nothing, and Bi's in Bi₂Se₃ by over half.", "The gradients are those of the magnetic state, whose order, uneven filling of the orbitals or slight distortion can give a site a gradient or an asymmetry that the structure's symmetry forbids.", "A range runs over a site's atoms, which the magnetic state makes differ.", "The remaining notes are on the crystal's structure and ground state.", "r²SCAN puts grey tin, the reference for Sn, about 0.1 eV per atom too far below white tin, the metal (against the real difference in Mehl et al., arXiv:2010.07168). So a metal's formation energy can be about 0.1 eV too high for each Sn atom, as our fit to measured intermetallics also finds, with a wide scatter. That changes its energy above the hull only where elemental Sn is a competing phase.", "A partly filled 5f shell has several states in r²SCAN, and a calculation can end in one that is up to 0.1 eV per atom above the lowest, with another gap and another ranking of the magnetic orders. In our tests, r²SCAN's volumes for metals with moments on plutonium ran from 6% too small to 10% too large.", "The ground state's moments on plutonium are the spins alone, without the orbital moments that spin–orbit coupling brings. The real moments on plutonium, and their order, may be quite different, and in many such metals they vanish.", "DFT can miss strong correlation in the 5f bands of plutonium, so the real states at the Fermi level may be quite different.", "r²SCAN can give a metal moments that are too large, or that the real one lacks, and can choose the wrong order."], "structure": {"cell": {"a": 4.698, "c": 9.046}, "sites": [["Pu", "1a", 0, 0, 0], ["Sc", "1b", 0, 0, 0.5], ["Sn", "1c", 0.5, 0.5, 0], ["Sn", "1d", 0.5, 0.5, 0.5], ["Sn", "4i", 0, 0.5, 0.2578]], "relaxed_in": "r²SCAN", "starting_structure": "a calculated one from the Alexandria database"}, "values": {"sites": {"Sn1": {"isomer_shift_mm_per_s": 2.4, "quadrupole_splitting_mm_per_s": -1.6, "Vzz_1e21_V_per_m2": 19.2, "asymmetry": 0.04, "Vzz_axis": "along c", "contact_hyperfine_field_T": null}, "Sn2": {"isomer_shift_mm_per_s": 2.43, "quadrupole_splitting_mm_per_s": -0.59, "Vzz_1e21_V_per_m2": 7.17, "asymmetry": 0.09, "Vzz_axis": "along c", "contact_hyperfine_field_T": null}, "Sn3": {"isomer_shift_mm_per_s": 2.46, "quadrupole_splitting_mm_per_s": -1.38, "Vzz_1e21_V_per_m2": 16.6, "asymmetry": {"from": 0.06, "to": 0.09}, "Vzz_axis": "at right angles to c", "contact_hyperfine_field_T": null}}, "mean_isomer_shift_mm_per_s": 2.44}, "ground_state": {"method": "r²SCAN", "program": "dft", "energy_above_hull_meV_per_atom": 74, "magnetic_order": "antiferromagnetic"}, "notes_on_the_results": {"notes": ["At Sn1 the calculation gives a contact hyperfine field of zero.", "At Sn2 the calculation gives a contact hyperfine field of zero.", "At Sn3 the calculation gives a contact hyperfine field of size 0.0 to 24.2 T.", "By Löwdin's projections, Sn1's valence shell holds 1.40 s and 2.43 p electrons, of which the p orbital along the axis of Vzz holds 0.69 electrons, and the two across it 0.87 each on average; Sn2's valence shell holds 1.54 s and 2.61 p electrons, of which the p orbital along the axis of Vzz holds 0.78 electrons, and the two across it 0.91 each on average; Sn3's valence shell holds 1.48 s and 2.52 p electrons, of which the p orbital along the axis of Vzz holds 0.71 electrons, and the two across it 0.91 each on average. These counts move charge from anions to cations, so they compare only between sites with like neighbours, and to about 0.03 electron. They can explain a change of tens of percent in a gradient, but no smaller one. In a few test crystals an s electron was worth about +3.6 mm/s of shift, and a p electron −0.4."]}, "run_times": {"this_property": ["r²SCAN single point with electric field gradients, 2 runs (16 atoms, spin-polarised): 1.8 min (224 k-points) and 2.8 min (500 k-points) on 16 vCPUs (AMD EPYC).", "r²SCAN single point (16 atoms, 216 k-points, spin-polarised): 1.9 min on 16 vCPUs (AMD EPYC).", "Together these used 1.7 vCPU-hours."]}}